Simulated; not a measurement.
{"conductor": "CuAl2 (θ phase)", "boundary": "(112)[1-10] symmetric tilt boundary", "disorientation_deg": 59, "guest": "Si in place of Cu", "series": ["The resistance that guests add to the (112)[1-10] symmetric tilt boundary of CuAl2 (θ phase)", "The resistance that Si adds to conductors' grain boundaries"], "method": "Landauer transmission at zero bias between two semi-infinite perfect crystals, from plane-wave PAW DFT in our DFT code, in r²SCAN, PBEsol and LAK (the meta-GGA of Lebeda, Aschebrock and Kümmel), all on one structure. The junction's potential comes from a slab of 275 atoms, with about 15 Å or more of each crystal, k-points that span 38 Å or more, a Gaussian smearing of 0.1 eV and no search for lower electronic states. Each crystal's potential comes from a bulk run of its own. The plane waves fade out smoothly around 450 eV in r²SCAN, 360 eV in PBEsol and 570 eV in LAK. The conductance per area, G, is averaged over the electrons' energies at 300 K, with the atoms at rest, and is summed over 455 inequivalent k-points in r²SCAN, which the program refined. With G₁ and G₂ the perfect crystals' ballistic conductances, the specific resistance is 1/G − (1/G₁ + 1/G₂)/2, a formula that takes the arriving electrons' directions to be randomised. 1 fΩ m² is 10⁻¹⁵ Ω m². Those sizes and methods are of the cell with 1.21 guests per nm². The clean boundary has the same cutoffs, in its own repeat.", "structure_found_by": "The clean boundary is flat, ordered and at 0 K. 14,672 trials on interatomic potentials, ranked by the learned potential PET-MAD, proposed its forms, at the crystal's own composition. r²SCAN relaxed the best in a periodic bicrystal, whose boundaries are about 12 Å apart, and this is the lowest that ended soundly, or the simplest that ties with it. It was then set between two perfect crystals at r²SCAN's lattice, which were held at the offset of that bicrystal's grains, and r²SCAN relaxed the 18 Å between them again, in a slab with about 7 Å or more of each. At 1.21 guests per nm², a learned potential proposed the guest's sites, r²SCAN relaxed 11 of them, and the lowest sound one was taken. Every cell was relaxed as a bicrystal with guests at one of its two boundaries, whose grains could part and slide, and then between perfect crystals as the clean one was. The guests are an ordered array, and not a random one. The dilute guest had no moment over 0.1 μB, so no cell has spin.", "tests": "On 15 ordered grain boundaries in 11 conductors, 25 Å of each crystal in the slab changed the resistance by at most 0.5%. Relaxing a region about 10 Å thicker around each of those boundaries changed its resistance by at most 2%. As a second code, SIESTA with TBtrans repeated 200 of our smaller ordered boundaries in PBEsol, on the same structures and by the same formula. Of those, 95 had a guest, and 183 were drawn at random. It gave no result on 2 more. Our DFT code's whole resistance differed from SIESTA's by a median 1.3%, and by at most 20%. In seven null tests, in which the guest was the host's own atom in a shaken supercell, the resistance came within 1.5% of the clean boundary's, and our margin for a real change is twice that. Without the refined run, what the guests add in the main method moved by a median 0.2% of the clean boundary's resistance, and by at most 3%, in 51 cells of 19 cases. A null test at copper's coherent twin was then 3.6% off, so without that run the margin is 7% at a boundary that reflects under a tenth.", "lab_check": "We found no usable measurement of what a known amount of an impurity adds to a boundary's resistance. On elemental metals' clean boundaries this method missed its lab check, as in earlier studies, since real polycrystals resisted up to several times as much.", "doubts": ["Some of these results are doubtful; see the notes after them."], "the_dilute_site": {"about": "In r²SCAN, PBEsol and RPBE, on r²SCAN's structures, scaled to each method's lattice, at a fixed length and at 0 K. A negative energy favours the boundary over the guest's lowest such site in the bulk. In 20 tests, twice the area moved such an energy by about 0.04 eV on average (3 to 6% of the mean size), and by 0.2 eV at most. The lab check above isn't of these energies.", "sort": "in place of Cu", "distance_from_the_boundary's_plane_A": 0.03, "segregation_energy_eV": {"r²SCAN": 0.2, "PBEsol": 0.2, "RPBE": 0.23}}, "by_coverage": [{"guests_per_nm2": 1.21, "guests'_spacing_along_their_rows_and_between_those_A": [9.8, 8.5], "doubts": ["Some of these results are doubtful; see the notes after them."], "results": {"r²SCAN": {"specific_resistance_fOhm_m2": 0.655, "conductance_per_fOhm_m2": 0.6024, "perfect_crystal's_ballistic_conductance_per_fOhm_m2": 0.995, "percent_of_channels_reflected": 39.5, "program's_estimate_of_the_k_sum's_error_in_the_conductance_percent": 0.8}, "PBEsol": {"specific_resistance_fOhm_m2": 0.577, "conductance_per_fOhm_m2": 0.6455, "perfect_crystal's_ballistic_conductance_per_fOhm_m2": 1.03, "percent_of_channels_reflected": 37.2, "program's_estimate_of_the_k_sum's_error_in_the_conductance_percent": 0.8}, "LAK": {"specific_resistance_fOhm_m2": 0.682, "conductance_per_fOhm_m2": 0.5855, "perfect_crystal's_ballistic_conductance_per_fOhm_m2": 0.975, "percent_of_channels_reflected": 39.9, "program's_estimate_of_the_k_sum's_error_in_the_conductance_percent": 0.8}}, "clean_boundary's_specific_resistance_fOhm_m2": {"r²SCAN": 0.588, "PBEsol": 0.516, "LAK": 0.612}, "added_resistance_fOhm_m2": {"r²SCAN": 0.067, "PBEsol": 0.061, "LAK": 0.07}, "added_as_percent_of_the_clean": {"r²SCAN": 11, "PBEsol": 12, "LAK": 11}, "agreement": "All 3 methods with a value have it raise the resistance, by 11% to 12%.", "in_r²SCAN": {"guest's_neighbours_within_1.25_times_its_shortest_bonds_A": {"Cu": [2.37, 2.59], "Al": [2.55, 2.56, 2.64, 2.73, 2.73, 2.75, 2.82]}, "widening_over_the_clean_boundary_A": 0.06, "grains'_slide_from_the_start_A": 0.09, "largest_change_in_a_distance_under_3.5_A_from_the_start_A": 0.08, "guest's_Bader_charge_e": "left out, as the program doubted its basins"}, "notes_on_the_results": {"doubts": ["In r²SCAN and PBEsol and LAK this cell or the clean one lacks the second, refined self-consistent run, so their difference is less sure."]}}], "the_boundary": {"about": "In r²SCAN, for the clean boundary in the periodic bicrystal. A bond joins unlike atoms within 3.2 Å. An atom is disturbed if its neighbours lie, as a root mean square, over a tenth of the shortest bond from their places in either grain. So small an energy is sensitive to the k-points. ", "lattice_constants_A": [6.001, 6.001, 4.8], "energy_J_m2": 0.232, "excess_volume_A3_per_A2": 0.06, "repeat's_area_A2": 82.8, "the_boundary's_plane_is": "no mirror or glide plane", "disturbed_atoms_per_nm2": 41.1, "net_bonds_missing_per_nm2": -7.3, "shortest_distances_A": {"bicrystal": {"Al–Al": 2.61, "Al–Cu": 2.39, "Cu–Cu": 2.39}, "bulk": {"Al–Al": 2.7, "Al–Cu": 2.56, "Cu–Cu": 2.4}}}, "structure_at_1.21_guests_per_nm2": {"guest's_place_among_the_atoms_between_counted_from_0": 51, "repeat_in_the_plane_A": [[8.4873, 4.8752, 0.0], [0.0, 9.7504, 0.0]], "lower_crystal": {"fills_the_heights_below_A": 3.459, "vectors_A": [[0.0, 4.8752, 0.0], [-8.4873, 0.0, 0.0], [4.2436, -1.1814, 2.089]], "atoms_A": [["Cu", 3.224, 9.714, 5.881], ["Cu", 3.224, 8.533, 7.97], ["Al", 1.103, 13.328, 6.546], ["Al", 5.346, 9.794, 7.305], ["Al", 3.995, 12.152, 5.881], ["Al", 2.454, 10.97, 7.97]]}, "atoms_between_A": [["Cu", 3.223, 6.023, 3.796], ["Al", 2.457, 8.461, 3.787], ["Cu", 3.223, 10.899, 3.789], ["Al", 2.456, 3.585, 3.784], ["Cu", 7.472, 6.028, 3.773], ["Al", 8.24, 8.464, 3.777], ["Cu", 7.468, 10.9, 3.778], ["Al", 8.238, 13.338, 3.777], ["Al", 5.342, 9.642, 4.448], ["Al", 5.344, 4.766, 4.436], ["Al", 1.102, 1.237, 5.212], ["Al", 1.1, 6.117, 5.207], ["Cu", 7.46, 4.855, 5.854], ["Al", 6.696, 7.294, 5.854], ["Cu", 7.458, 9.732, 5.861], ["Al", 6.686, 12.175, 5.861], ["Cu", 3.229, 9.726, 5.888], ["Al", 3.983, 2.407, 5.886], ["Cu", 3.215, 4.839, 5.891], ["Al", 3.987, 7.287, 5.883], ["Al", 1.097, 8.466, 6.496], ["Al", 1.088, 3.59, 6.509], ["Al", 5.326, 4.943, 7.248], ["Al", 5.347, 9.836, 7.305], ["Al", 8.283, 11.045, 7.888], ["Al", 8.269, 6.156, 7.91], ["Cu", 7.463, 8.531, 7.948], ["Cu", 7.467, 13.411, 7.956], ["Al", 2.449, 6.121, 7.975], ["Al", 2.444, 10.99, 7.971], ["Cu", 3.221, 8.524, 7.987], ["Cu", 3.201, 3.65, 7.995], ["Al", 5.327, 7.283, 8.614], ["Al", 5.347, 12.176, 8.656], ["Al", 1.087, 8.764, 9.279], ["Al", 1.067, 3.667, 9.326], ["Al", 6.553, 5.037, 9.721], ["Al", 6.803, 9.934, 9.844], ["Al", 3.94, 9.738, 10.002], ["Al", 3.764, 4.867, 10.075], ["Cu", 3.221, 2.399, 10.142], ["Cu", 3.18, 7.349, 10.16], ["Cu", 7.384, 7.383, 10.203], ["Cu", 7.39, 12.399, 10.301], ["Al", 1.018, 6.155, 10.627], ["Al", 1.139, 1.475, 11.114], ["Al", 5.249, 11.551, 11.423], ["Al", 5.361, 6.623, 11.482], ["Al", 0.441, 8.785, 11.863], ["Al", 0.011, 3.943, 11.902], ["Cu", 5.952, 9.111, 11.936], ["Si", 6.407, 4.191, 12.136], ["Cu", 3.036, 6.002, 12.248], ["Al", 3.11, 3.363, 12.383], ["Al", 3.356, 8.459, 12.392], ["Al", 7.58, 11.222, 12.979], ["Al", 7.525, 6.291, 13.274], ["Cu", 1.12, 2.629, 13.684], ["Cu", 5.352, 12.501, 13.689], ["Cu", 1.27, 7.499, 13.719], ["Cu", 5.369, 7.547, 13.783], ["Al", 1.926, 10.057, 13.93], ["Al", 1.644, 5.075, 13.947], ["Al", 4.691, 10.103, 13.947], ["Al", 4.554, 5.181, 14.018], ["Al", 7.469, 8.864, 14.541], ["Al", 7.563, 13.57, 14.586], ["Al", 3.24, 2.627, 15.182], ["Al", 3.286, 7.477, 15.276], ["Cu", 1.182, 8.716, 15.913], ["Al", 0.353, 1.415, 15.93], ["Cu", 5.387, 3.846, 15.924], ["Cu", 1.102, 3.814, 15.938], ["Al", 6.17, 6.324, 15.933], ["Al", 0.355, 6.326, 15.958], ["Cu", 5.387, 8.757, 15.935], ["Al", 6.188, 11.216, 15.946], ["Al", 3.244, 5.131, 16.598], ["Al", 3.271, 10.051, 16.601], ["Al", 7.498, 8.651, 17.396], ["Al", 7.514, 13.529, 17.389], ["Cu", 1.141, 9.911, 18.013], ["Cu", 1.143, 5.041, 18.019], ["Al", 1.906, 2.597, 18.015], ["Al", 1.921, 7.477, 18.028], ["Cu", 5.379, 5.047, 18.008], ["Al", 4.609, 12.358, 18.011], ["Al", 4.625, 7.491, 18.022], ["Cu", 5.389, 9.93, 18.029], ["Al", 7.506, 6.299, 18.689], ["Al", 7.511, 11.185, 18.692], ["Al", 3.263, 9.843, 19.441], ["Al", 3.261, 4.958, 19.437], ["Cu", 5.383, 11.1, 20.11], ["Al", 6.163, 8.659, 20.119], ["Cu", 5.382, 6.219, 20.103], ["Al", 6.15, 3.784, 20.112], ["Cu", 1.14, 1.342, 20.105], ["Al", 0.363, 8.655, 20.113], ["Cu", 1.144, 6.219, 20.11], ["Al", 0.374, 3.78, 20.112], ["Al", 3.263, 7.47, 20.792], ["Al", 3.259, 2.596, 20.793]], "upper_crystal": {"fills_the_heights_above_A": 21.149, "vectors_A": [[0.0, -4.8752, 0.0], [8.4873, 0.0, 0.0], [-4.2436, 1.1814, 2.089]], "atoms_A": [["Cu", 5.384, 9.908, 18.016], ["Cu", 5.384, 11.09, 20.105], ["Al", 7.505, 6.294, 18.681], ["Al", 3.262, 9.828, 19.439], ["Al", 4.613, 7.471, 18.016], ["Al", 6.154, 8.652, 20.105]]}}, "notes_on_the_results": {"doubts": ["Its disturbed atoms lie in separate layers, or spread over more than 9 Å, so it may include a fault beside the named boundary, and its values are those of the whole.", "Few or none of the search's random starts led straight to this form, so a lower one may well exist.", "In r²SCAN the guest hardly binds to this boundary, if at all, so it wouldn't gather there. Its site lies 0.0 Å from the plane."]}, "run_times": ["r²SCAN relaxation between two leads, in our DFT code (179 atoms): 13 s on one H200.", "r²SCAN relaxation of a bicrystal and its third vector, in our DFT code, 2 runs (138 atoms): 86 to 129 s each on 32 vCPUs (AMD EPYC 9755, Intel Xeon).", "r²SCAN relaxation between two leads, in our DFT code (179 atoms): 310 s on 32 vCPUs (AMD EPYC 9755).", "r²SCAN transmission in our DFT code, 2 runs (275 atoms): 7,675 to 11,443 s each on 32 vCPUs (Intel Xeon).", "PBEsol transmission in our DFT code (275 atoms): 5,216 s on 32 vCPUs (Intel Xeon).", "LAK transmission in our DFT code, 2 runs (275 atoms): 427 to 546 s each on one H100.", "PBEsol transmission in our DFT code (275 atoms): 301 s on one H100."]}